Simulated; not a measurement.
{"formula": "Bi4Ge3O12", "space_group": "I-43d", "property": "band gap under pressure", "method": {"name": "r²SCAN, from cells of slightly less and more volume with the shape and atoms relaxed, at 0 K", "program": "dft", "known_error": "In our tests of r²SCAN on nine mostly stiff crystals without moments, the gap's dE/d ln V was on average 1.0 eV from the measured one and its dE/dP 7 meV per GPa, though a soft crystal's error per GPa can be many times that."}, "notes": ["The slopes leave out spin–orbit coupling, which can change them.", "The remaining notes are on the crystal's structure and ground state.", "With spin–orbit coupling a gap in r²SCAN is usually too narrow, so it needn't be nearer the real one than the gap without."], "caution": "The crystal's structure or ground state is in some doubt; see the notes after the results.", "values": {"gap_slope_with_pressure_meV_per_GPa": 21.6, "gap_slope_with_log_volume_eV": -1.24, "least_direct_gap_slope_with_log_volume_eV": -1.13, "hydrostatic_bulk_modulus_GPa": 57.4}, "structure": {"cell": {"a": 10.543}, "sites": [["Bi", "16c", 0.0865, 0.0865, 0.0865], ["Ge", "12a", 0.375, 0, 0.25], ["O", "48e", 0.0383, 0.1238, 0.6804]], "relaxed_in": "r²SCAN", "starting_structure": "a measured one from the Crystallography Open Database"}, "ground_state": {"method": "r²SCAN", "program": "dft", "energy_above_hull_meV_per_atom": 0, "band_gap_eV": 4.18, "band_gap_with_spin_orbit_eV": 3.71, "magnetic_order": "none"}, "notes_on_the_results": {"notes": ["With 2% less and more volume (steps of 0.02 in ln V), and the shape and atoms relaxed, the pressure changes by +1.23 and −1.07 GPa, which is a bulk modulus of 57.4 GPa.", "The r²SCAN gap changes by +25 meV when squeezed and by −25 meV when stretched, so dE/d ln V is −1.24 eV and dE/dP is 21.6 meV per GPa.", "The least direct gap changes by +25 meV when squeezed and by −20 meV when stretched, so its dE/d ln V is −1.13 eV and its dE/dP is 19.7 meV per GPa.", "The remaining notes are on the crystal's structure and ground state.", "The ground state's band edges weren't searched for again with spin–orbit coupling, so its gap with that may be too wide.", "Without spin–orbit coupling, a wide gap in r²SCAN of an oxide of Bi is typically within about 10% of the measured edge of absorption."]}, "run_times": {"this_property": ["r²SCAN relaxation in a fixed cell, 3 runs (38 atoms, 4×4×4 k-mesh): from 26 s (3 steps) to 2.4 min (5 steps) on 16 vCPUs, summing to 4.8 min.", "r²SCAN single point with band energies, 3 runs (38 atoms, 3×3×3 k-mesh, bands at 9 k-points): 12 to 15 s each on 16 vCPUs (AMD EPYC), summing to 39 s.", "Together these used 87 vCPU-minutes."]}}